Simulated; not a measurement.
{"formula": "FePt", "space_group": "I4_1/amd", "property": "Bader charges", "method": {"name": "r²SCAN, with Bader's analysis of the density", "program": "our DFT code", "known_error": "In our tests on over 100 crystals, our DFT code's and VASP's mean charges of an element differed by 0.01 e in the median, and by about 0.3 e at most, in perchlorates, where our DFT code's match a calculation with all the electrons."}, "notes": ["A Bader charge is not an oxidation state: in a salt it's usually smaller, and in an alloy it also counts how the atoms share the space.", "Our own script averages the atoms' charges, and gives any maximum of the density on a bond between two like atoms of a non-metal or metalloid to those atoms.", "Electrons between the atoms, as in an electride, count as an atom's unless the density has a maximum there.", "The values leave out spin–orbit coupling.", "The remaining notes are on the crystal's structure and ground state.", "r²SCAN puts the magnetic metals Cr, Fe and Co too low in energy beside many of their compounds, so one that has been made can seem unstable, most of all where that element is among its competing phases.", "r²SCAN can give a metal moments that are too large, or that the real one lacks, and can choose the wrong order."], "caution": "The crystal's structure or ground state is in some doubt; see the notes after the results.", "structure": {"origin_choice": 2, "cell": {"a": 3.769, "c": 7.873}, "sites": [["Fe", "4a", 0, 0.75, 0.125], ["Pt", "4b", 0, 0.25, 0.375]], "relaxed_in": "r²SCAN", "starting_structure": "a calculated one from the Alexandria database"}, "values": {"mean_charges_e": {"Fe": 0.77, "Pt": -0.77}, "mean_basin_volumes_Å3": {"Fe": 10.2, "Pt": 17.8}}, "ground_state": {"method": "r²SCAN", "program": "our DFT code", "energy_above_hull_meV_per_atom": 63, "magnetic_order": "ferromagnetic"}, "notes_on_the_results": {"notes": ["The remaining notes are on the crystal's structure and ground state.", "The crystal lies 63 meV per atom above another structure of this formula, a measured one (COD 1540807) in space group P4/mmm."]}, "run_times": {"this_property": ["Our DFT code, r²SCAN single point with Bader charges (4 atoms, 3,888 k-points, spin-polarised): 75 s on 4 vCPUs (AMD EPYC)."]}}